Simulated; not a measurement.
{"formula": "Ag4GeP10", "space_group": "R3m", "property": "Bader charges", "method": {"name": "r²SCAN, with Bader's analysis of the density", "program": "our DFT code", "known_error": "In our tests on over 100 crystals, our DFT code's and VASP's mean charges of an element differed by 0.01 e in the median, and by about 0.3 e at most, in perchlorates, where our DFT code's match a calculation with all the electrons."}, "notes": ["Sites are numbered by element in the order of the structure's list, and are given only where an element's atoms differ by 0.05 e or more.", "A Bader charge is not an oxidation state: in a salt it's usually smaller, and in an alloy it also counts how the atoms share the space.", "Our own script averages the atoms' charges, and gives any maximum of the density on a bond between two like atoms of a non-metal or metalloid to those atoms.", "Electrons between the atoms, as in an electride, count as an atom's unless the density has a maximum there."], "values": {"mean_charges_e": {"Ag": 0.16, "Ge": 0.48, "P": -0.11}, "charges_of_unlike_sites_e": {"P1": -0.09, "P2": -0.15, "P3": -0.1, "P4": -0.09}, "mean_basin_volumes_Å3": {"Ag": 20.3, "Ge": 19.5, "P": 19.5}}, "structure": {"cell": {"a": 7.408, "c": 18.651}, "sites": [["Ag", "3a", 0, 0, 0], ["Ag", "9b", 0.1318, 0.8682, 0.4638], ["Ge", "3a", 0, 0, 0.5884], ["P", "3a", 0, 0, 0.1298], ["P", "9b", 0.1583, 0.8417, 0.3274], ["P", "9b", 0.1732, 0.8268, 0.8329], ["P", "9b", 0.1738, 0.8262, 0.9493]], "relaxed_in": "r²SCAN", "starting_structure": "a calculated one, made by putting other elements into a structure from the Materials Project or the Crystallography Open Database and relaxing it with the learned potential PET-OMat"}, "ground_state": {"method": "r²SCAN", "program": "our DFT code", "energy_above_hull_meV_per_atom": 32, "magnetic_order": "none"}, "run_times": {"this_property": ["Our DFT code, r²SCAN single point with Bader charges (15 atoms, 7×7×7 k-mesh): 13 s on 16 vCPUs (AMD EPYC)."]}}